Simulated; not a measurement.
{"film": "fluorosilicate glass (SiOF) with 7% F", "gas": "O₂", "method": "Plane-wave PAW DFT in VASP 6.6.1, at Γ, in fixed periodic cells with one neutral molecule or atom of the gas. The learned potential PET-MAD-S 1.6, with D3, proposed the sites and paths, and chose the optimiser's steps. It knows no spin, so it was shown N₂ in place of O₂. The search can therefore miss places where O₂ takes an electron from the film or reacts with it. Any structure here was then relaxed on r²SCAN+rVV10's own forces, with a cutoff of 400 eV and VASP's standard PAW datasets for most non-metals. Those settings also gave the vibrations, and leave multiple bonds such as N₂'s about 1% too long. Energies are single points at those structures, with more accurate datasets and a cutoff of 600 eV, in r²SCAN+rVV10, rev-vdW-DF2, PBE0-D3(BJ) and r²SCAN. The last lacks long-range dispersion, and any of them may prefer another site or path than the first's. O₂ is held in its triplet. Energies have no zero-point or thermal term, unless they say so.", "cells": "The film is modelled by 5 periodic cells, with no surface, which were chosen from 12 for a low energy and a wide gap. Each was built from chosen groups, with no dangling bond, by Wooten, Winer and Weaire's bond switching on our own rough springs, at a chosen 2.1 g/cm³, so its chemistry is assumed, and a deposited film has more defects. The learned potential PET-MAD-S 1.6 then relaxed each, with or without a brief anneal, and kept whichever of 50 or more local disturbances lowered it, and r²SCAN+rVV10 relaxed it to zero stress. This case tried 5 of them, with their atoms relaxed again in VASP.", "check_against_measurements": "This case has no verdict of its own. r²SCAN+rVV10's medians, with zero-point energy, were compared with measurements by marks that were set beforehand. For He, Ne, H₂, O₂, Ar and N₂ in plain, melt-quenched amorphous SiO₂ they're 0.07 eV from silica glass's heats of solution on average, and five bind too strongly. That passes the mark of 0.1 eV, but is 64% of their mean size, so it shows little more than that they're small. SiO₂ of ordinary density that was built by bond switching does the same.", "known_errors": "These are in r²SCAN+rVV10, with percentages of the values' mean size. A case's cells scatter by 0.12 eV (33%) on average, as a standard deviation, so a median of five is itself rough. In cells of 22 films, nearly all of light elements, eight k-points, relaxing at the final settings, or single points in a second code (our DFT code) each moved the value by at most 0.006 eV (under 2%) on average, as did eight copies of the cell with one molecule, in the learned potential. A harder search from another seed found a site more than 0.05 eV lower in 1 of 30 cells, by 0.38 eV (57% of that one).", "film_alone": {"atoms_in_a_cell": {"Si": 36, "F": 8, "O": 68}, "density_g_per_cm3": 2.19, "median_gap_at_Γ_eV": {"r²SCAN+rVV10": 6.45, "rev-vdW-DF2": 5.65, "PBE0-D3(BJ)": 8.45, "r²SCAN": 6.57}}, "definitions": "A cell's energy of solution is that of moving one molecule or atom from the vacuum to the lowest site found in that cell, and is negative where it binds. The gas has to stay whole, with no new covalent bond, though it may bind to a metal's ion, and H₂O, NH₃, HF and H₂ to any cation. The potential relaxed it from dozens of starts in each cell, and r²SCAN+rVV10 from the lowest few of those. A real film also has rare sites that cells so small lack, which could hold the first of a gas more tightly. The gas's vibrations are harmonic, with the film held. One whose force constant is negative or under 0.05 eV/Å² is listed as soft, and is raised to that wherever it's used. The film's strain energy is that of its atoms as they stand, with the gas taken away, minus the relaxed film's. Two of the film's atoms count as bonded up to 0.33 Å beyond their covalent radii's sum, but not a metal to a metal, Si or Ge, nor two cations that only share an edge. A bond is listed as broken or made only if their distance also changes by more than 0.5 Å.", "cells_with_a_value": 5, "free_gas_in_r²SCAN+rVV10": {"bonds_Å": [1.224], "wavenumbers_per_cm": [1640]}, "median_energy_of_solution_eV": {"r²SCAN+rVV10": -0.31, "rev-vdW-DF2": -0.25, "PBE0-D3(BJ)": -0.21, "r²SCAN": -0.1}, "methods_with_dispersion_agree": {"on_the_sign": true, "spread_eV": 0.1, "as_a_percent_of_r²SCAN+rVV10's": 32}, "r²SCAN+rVV10's_median_with_the_gas's_zero-point_energy_eV": -0.29, "by_cell": {"cell 1": {"energy_above_the_free_gas_eV": {"r²SCAN+rVV10": -0.32, "rev-vdW-DF2": -0.27, "PBE0-D3(BJ)": -0.23, "r²SCAN": -0.11}, "r²SCAN+rVV10": {"zero-point_energy_above_the_free_gas's_eV": 0.02, "gas's_wavenumbers_per_cm": [30, 50, 60, 70, 90, 1630], "gas's_bonds_Å": [1.225], "nearest_contacts_Å": "O···F 2.91, O···O 3.02, O···F 3.09, O···O 3.15, O···O 3.28, O···O 3.32", "gas's_Bader_charge": -0.01, "gas's_share_of_its_free_spin": 1.0, "from_its_centre_to_the_untouched_film's_nearest_atom_Å": 3.02, "film's_largest_move_Å": "O 0.06", "film's_strain_energy_eV": 0.0, "film's_bonds_changed": "none", "gas's_atoms_from_its_centre_Å": "O 0.28 0.15 0.52; O -0.28 -0.15 -0.52", "film's_atoms_within_4_Å_of_that_centre": "F -0.74 2.57 -1.43; O -3.06 0.05 1.31; O 2.53 1.21 -1.80; O -1.68 -2.12 1.96; O -1.26 -2.96 -1.00; O 3.39 -0.93 -0.55; F -0.30 0.29 -3.58; O 2.53 -2.08 1.62; O 3.32 1.37 0.77; Si 3.57 0.67 -0.67; O 1.82 -0.16 3.26; Si -2.87 -1.13 2.42; O 1.72 2.36 2.67; O 0.09 -3.81 1.12"}}, "cell 2": {"energy_above_the_free_gas_eV": {"r²SCAN+rVV10": -0.31, "rev-vdW-DF2": -0.26, "PBE0-D3(BJ)": -0.21, "r²SCAN": -0.1}, "r²SCAN+rVV10": {"zero-point_energy_above_the_free_gas's_eV": 0.02, "gas's_wavenumbers_per_cm": [40, 50, 60, 80, 90, 1630], "gas's_bonds_Å": [1.225], "nearest_contacts_Å": "O···F 3.02, O···O 3.05, O···O 3.17, O···O 3.17, O···O 3.24, O···O 3.24", "gas's_Bader_charge": -0.01, "gas's_share_of_its_free_spin": 0.99, "from_its_centre_to_the_untouched_film's_nearest_atom_Å": 3.02, "film's_largest_move_Å": "O 0.03", "film's_strain_energy_eV": 0.0, "film's_bonds_changed": "none", "gas's_atoms_from_its_centre_Å": "O -0.54 -0.09 0.28; O 0.54 0.09 -0.28", "film's_atoms_within_4_Å_of_that_centre": "F 1.54 -2.21 1.41; O -0.87 -2.31 -1.95; O -0.18 3.12 0.60; O -2.16 -0.14 -2.62; O -2.01 1.89 2.08; O -1.84 -3.06 0.40; O 3.31 1.53 0.27; F -0.38 -1.62 3.26; Si -1.74 3.06 1.03; O 1.73 3.00 -1.24; Si -1.43 -1.46 -3.18; Si -1.04 -3.52 -0.93; O -2.62 2.77 -0.30; Si 3.09 -1.93 1.23; O 2.20 1.71 2.68; Si 0.40 3.78 -0.78; O 3.40 -1.92 -0.36; O 3.41 -0.52 1.93"}}, "cell 3": {"energy_above_the_free_gas_eV": {"r²SCAN+rVV10": -0.31, "rev-vdW-DF2": -0.24, "PBE0-D3(BJ)": -0.21, "r²SCAN": -0.1}, "r²SCAN+rVV10": {"zero-point_energy_above_the_free_gas's_eV": 0.02, "gas's_wavenumbers_per_cm": [40, 50, 60, 70, 100, 1630], "gas's_bonds_Å": [1.225], "nearest_contacts_Å": "O···O 3.05, O···O 3.10, O···O 3.13, O···O 3.16, O···O 3.19, O···O 3.22", "gas's_Bader_charge": -0.01, "gas's_share_of_its_free_spin": 0.99, "from_its_centre_to_the_untouched_film's_nearest_atom_Å": 3.15, "film's_largest_move_Å": "O 0.04", "film's_strain_energy_eV": 0.0, "film's_bonds_changed": "none", "gas's_atoms_from_its_centre_Å": "O 0.19 0.22 -0.54; O -0.19 -0.22 0.54", "film's_atoms_within_4_Å_of_that_centre": "O -2.02 -2.01 -1.35; O 2.93 0.52 1.17; O 1.18 2.14 2.25; O -1.37 3.06 0.37; O -1.45 1.76 2.61; O -1.19 -3.13 0.91; O 3.09 -1.64 -0.18; O 2.12 2.01 -2.07; F 0.17 -3.35 -1.27; Si -1.30 -3.29 -0.68; O -3.31 1.31 0.72; Si -2.38 2.41 1.47; O -0.28 3.07 -2.11; O -1.29 -1.73 3.09; Si 0.00 1.83 3.31; Si -1.61 3.28 -1.22; Si 2.74 1.93 1.92; Si 3.86 -0.27 0.11; O -2.72 2.20 -1.70; O 0.22 0.36 3.95"}}, "cell 4": {"energy_above_the_free_gas_eV": {"r²SCAN+rVV10": -0.27, "rev-vdW-DF2": -0.25, "PBE0-D3(BJ)": -0.21, "r²SCAN": -0.1}, "r²SCAN+rVV10": {"zero-point_energy_above_the_free_gas's_eV": 0.01, "gas's_wavenumbers_per_cm": ["soft", "soft", 50, 50, 80, 1630], "gas's_bonds_Å": [1.225], "nearest_contacts_Å": "O···F 3.14, O···O 3.22, O···O 3.24, O···F 3.26, O···F 3.33, O···O 3.33", "gas's_Bader_charge": -0.01, "gas's_share_of_its_free_spin": 1.0, "from_its_centre_to_the_untouched_film's_nearest_atom_Å": 3.2, "film's_largest_move_Å": "F 0.02", "film's_strain_energy_eV": 0.0, "film's_bonds_changed": "none", "gas's_atoms_from_its_centre_Å": "O 0.09 -0.47 0.38; O -0.09 0.47 -0.38", "film's_atoms_within_4_Å_of_that_centre": "O -3.11 0.34 0.72; F 2.90 1.38 -0.61; O -0.08 2.77 2.04; F 0.25 -1.03 -3.34; O 1.80 1.06 2.82; O -2.90 1.47 -1.64; O -2.29 2.84 0.50; Si -3.28 1.72 -0.10; F 0.68 -3.67 0.53; Si 0.45 1.85 3.26; O 1.08 -3.05 -1.95; O -0.80 0.89 3.71; O -2.74 -1.87 2.09; F -0.17 3.93 -0.70"}}, "cell 5": {"energy_above_the_free_gas_eV": {"r²SCAN+rVV10": -0.29, "rev-vdW-DF2": -0.22, "PBE0-D3(BJ)": -0.19, "r²SCAN": -0.1}, "r²SCAN+rVV10": {"zero-point_energy_above_the_free_gas's_eV": 0.02, "gas's_wavenumbers_per_cm": ["soft", 60, 70, 90, 100, 1630], "gas's_bonds_Å": [1.225], "nearest_contacts_Å": "O···O 3.08, O···O 3.09, O···O 3.14, O···F 3.16, O···F 3.24, O···O 3.25", "gas's_Bader_charge": -0.01, "gas's_share_of_its_free_spin": 0.99, "from_its_centre_to_the_untouched_film's_nearest_atom_Å": 3.0, "film's_largest_move_Å": "O 0.15", "film's_strain_energy_eV": 0.0, "film's_bonds_changed": "none", "gas's_atoms_from_its_centre_Å": "O 0.42 -0.43 0.12; O -0.42 0.43 -0.12", "film's_atoms_within_4_Å_of_that_centre": "O -1.49 -1.08 2.52; O 1.34 2.40 1.49; O -2.11 -1.63 -1.67; F 1.92 2.33 -1.06; F 0.70 0.11 3.30; O 0.09 -3.01 -1.82; O 1.92 -1.26 -2.68; Si -1.42 -3.03 -1.28; Si 2.52 2.52 0.39; O -1.53 -3.25 0.31; O -3.34 0.33 1.36; Si -0.16 -1.21 3.43; O 3.60 1.36 0.64; O 0.76 -2.44 2.95; Si 1.64 -2.79 -2.20; Si -2.86 -0.24 2.78; O -0.98 2.82 2.66"}}}, "run_times": ["r²SCAN+rVV10 relaxation and vibrations of the free gas, in VASP (2 atoms): 442 s on 16 vCPUs (AMD EPYC).", "single points in r²SCAN+rVV10, then rev-vdW-DF2, then r²SCAN, then PBE0-D3(BJ), in VASP, 16 runs (2 to 114 atoms): 340 to 4,102 s each on 16 vCPUs (AMD EPYC, Intel Xeon).", "r²SCAN+rVV10 relaxation of the film alone, in VASP, 9 runs (112 atoms): 262 to 666 s each on 16 vCPUs (AMD EPYC, Intel Xeon).", "the search for sites and paths with the learned potential PET-MAD-S 1.6, 5 runs (114 atoms): 1,838 to 7,078 s each on 16 vCPUs (AMD EPYC).", "r²SCAN+rVV10 relaxation of the gas at a site, in VASP, 20 runs (114 atoms): 368 to 3,091 s each on 16 vCPUs (AMD EPYC, Intel Xeon).", "r²SCAN+rVV10 search for the saddle at a top, in VASP, 16 runs (114 atoms): 739 to 3,294 s each on 16 vCPUs (AMD EPYC, Intel Xeon).", "r²SCAN+rVV10 relaxations from both sides of the highest top, in VASP, 5 runs (114 atoms): 1,969 to 3,105 s each on 16 vCPUs (AMD EPYC, Intel Xeon).", "single points in r²SCAN+rVV10, in VASP, 10 runs (112 atoms): 213 to 571 s each on 16 vCPUs (AMD EPYC, Intel Xeon).", "r²SCAN+rVV10 vibrations of the gas in the held film, in VASP, 10 runs (114 atoms): 1,146 to 2,228 s each on 16 vCPUs (AMD EPYC, Intel Xeon)."]}